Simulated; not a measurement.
{"series": "Ions by the loss of X from CClBrX, in the gas", "what_changes": "the ligand X", "about": "These values are gathered from the members' own records, and the series may have further members that aren't given here. A pair of members is compared in the methods that have both. The methods disagree on it if two put it in opposite orders, each by more than any stated margin, and it's otherwise too close to tell if one is within that margin. Signs are counted likewise. A percentage is null where the mean size is within the margin. Agreement between methods doesn't show that they're right.", "quantities": [{"quantity": "the threshold at 0 K of dissociative attachment, with the electron on what is lost, in eV", "methods_and_checks": ["A threshold is the least energy that an electron has to bring for the parts at rest, with no barrier or resonance calculated, and a negative one means that the step gives out energy. Single points in PySCF, in a triple-zeta basis with diffuse functions (quadruple zeta for CCSD(T)), on ωB97X-D3(BJ) structures, with a shared spin–orbit shift and, unless the value is vertical, zero-point energy. A member may never have been made. Each ion has the lowest form that any start reached. Other isomers weren't searched for, and may lie lower. Thresholds of attachment aren't checked against measurements."], "members": [{"member": "e⁻ + CHClBr → CClBr + H⁻ (X = H)", "ωB97M-V": 2.91, "PBE0-D3(BJ)": 3.22, "r²SCAN-D4": 3.11, "B2GP-PLYP-D3(BJ)": 3.21, "CCSD(T)": 2.91}, {"member": "e⁻ + CFClBr → CClBr + F⁻ (X = F)", "ωB97M-V": 0.86, "PBE0-D3(BJ)": 1.14, "r²SCAN-D4": 1.12, "B2GP-PLYP-D3(BJ)": 0.86, "CCSD(T)": 0.75}, {"member": "e⁻ + CClBrI → CClBr + I⁻ (X = I)", "ωB97M-V": -1.35, "PBE0-D3(BJ)": -1.06, "r²SCAN-D4": -1.17, "B2GP-PLYP-D3(BJ)": -1.15, "CCSD(T)": -1.36}], "agreement": {"margin": 0.05, "all methods": {"on_each_member's_sign": {"agree": 3, "disagree": 0}, "on_each_pair's_order": {"agree": 3, "disagree": 0}}, "PBE0-D3(BJ) against ωB97M-V": {"on_each_member's_sign": {"agree": 3, "disagree": 0}, "on_each_pair's_order": {"agree": 3, "disagree": 0}, "mean_difference": 0.293, "mean_absolute_difference_as_percent_of_the_mean_size": 17.2, "mean_absolute_difference_in_changes_between_members_as_percent_of_their_mean_size": 0.7}, "r²SCAN-D4 against ωB97M-V": {"on_each_member's_sign": {"agree": 3, "disagree": 0}, "on_each_pair's_order": {"agree": 3, "disagree": 0}, "mean_difference": 0.213, "mean_absolute_difference_as_percent_of_the_mean_size": 12.5, "mean_absolute_difference_in_changes_between_members_as_percent_of_their_mean_size": 1.9}, "B2GP-PLYP-D3(BJ) against ωB97M-V": {"on_each_member's_sign": {"agree": 3, "disagree": 0}, "on_each_pair's_order": {"agree": 3, "disagree": 0}, "mean_difference": 0.167, "mean_absolute_difference_as_percent_of_the_mean_size": 9.8, "mean_absolute_difference_in_changes_between_members_as_percent_of_their_mean_size": 7.0}, "CCSD(T) against ωB97M-V": {"on_each_member's_sign": {"agree": 3, "disagree": 0}, "on_each_pair's_order": {"agree": 3, "disagree": 0}, "mean_difference": -0.04, "mean_absolute_difference_as_percent_of_the_mean_size": 2.3, "mean_absolute_difference_in_changes_between_members_as_percent_of_their_mean_size": 2.6}}}, {"quantity": "the threshold at 0 K of dissociative ionisation, in eV", "methods_and_checks": ["A threshold is the least energy that an electron has to bring for the parts at rest, with no barrier or resonance calculated, and a negative one means that the step gives out energy. Single points in PySCF, in a triple-zeta basis with diffuse functions (quadruple zeta for CCSD(T)), on ωB97X-D3(BJ) structures, with a shared spin–orbit shift and, unless the value is vertical, zero-point energy. A member may never have been made. Each ion has the lowest form that any start reached. Other isomers weren't searched for, and may lie lower. The check that follows covers only the members that are marked as within it. On 16 measured thresholds of dissociative ionisation (of halomethanes, three hydrides and three carbonyls), ωB97M-V is off by a mean of 0.25 eV (2.1%), which passes the limit of 3% that was set beforehand, as do its trends."], "members": [{"member": "e⁻ + CHClBr → CClBr⁺ + H + 2 e⁻ (X = H)", "ωB97M-V": 12.65, "PBE0-D3(BJ)": 12.59, "r²SCAN-D4": 12.52, "B2GP-PLYP-D3(BJ)": 12.54, "CCSD(T)": 12.66}, {"member": "e⁻ + CFClBr → CClBr⁺ + F + 2 e⁻ (X = F)", "ωB97M-V": 13.17, "PBE0-D3(BJ)": 13.14, "r²SCAN-D4": 13.13, "B2GP-PLYP-D3(BJ)": 13.04, "CCSD(T)": 13.12}, {"member": "e⁻ + CClBrI → CClBr⁺ + I + 2 e⁻ (X = I)", "ωB97M-V": 10.55, "PBE0-D3(BJ)": 10.69, "r²SCAN-D4": 10.56, "B2GP-PLYP-D3(BJ)": 10.59, "CCSD(T)": 10.61}], "agreement": {"margin": 0.05, "all methods": {"on_each_member's_sign": {"agree": 3, "disagree": 0}, "on_each_pair's_order": {"agree": 3, "disagree": 0}}, "PBE0-D3(BJ) against ωB97M-V": {"on_each_member's_sign": {"agree": 3, "disagree": 0}, "on_each_pair's_order": {"agree": 3, "disagree": 0}, "mean_difference": 0.0167, "mean_absolute_difference_as_percent_of_the_mean_size": 0.6, "mean_absolute_difference_in_changes_between_members_as_percent_of_their_mean_size": 7.6}, "r²SCAN-D4 against ωB97M-V": {"on_each_member's_sign": {"agree": 3, "disagree": 0}, "on_each_pair's_order": {"agree": 3, "disagree": 0}, "mean_difference": -0.0533, "mean_absolute_difference_as_percent_of_the_mean_size": 0.5, "mean_absolute_difference_in_changes_between_members_as_percent_of_their_mean_size": 5.3}, "B2GP-PLYP-D3(BJ) against ωB97M-V": {"on_each_member's_sign": {"agree": 3, "disagree": 0}, "on_each_pair's_order": {"agree": 3, "disagree": 0}, "mean_difference": -0.0667, "mean_absolute_difference_as_percent_of_the_mean_size": 0.8, "mean_absolute_difference_in_changes_between_members_as_percent_of_their_mean_size": 6.5}, "CCSD(T) against ωB97M-V": {"on_each_member's_sign": {"agree": 3, "disagree": 0}, "on_each_pair's_order": {"agree": 3, "disagree": 0}, "mean_difference": 0.00667, "mean_absolute_difference_as_percent_of_the_mean_size": 0.3, "mean_absolute_difference_in_changes_between_members_as_percent_of_their_mean_size": 4.2}}}, {"quantity": "the threshold at 0 K of dissociative attachment, with the electron on what remains, in eV", "methods_and_checks": ["A threshold is the least energy that an electron has to bring for the parts at rest, with no barrier or resonance calculated, and a negative one means that the step gives out energy. Single points in PySCF, in a triple-zeta basis with diffuse functions (quadruple zeta for CCSD(T)), on ωB97X-D3(BJ) structures, with a shared spin–orbit shift and, unless the value is vertical, zero-point energy. A member may never have been made. Each ion has the lowest form that any start reached. Other isomers weren't searched for, and may lie lower. Thresholds of attachment aren't checked against measurements."], "members": [{"member": "e⁻ + CHClBr → CClBr⁻ + H (X = H)", "ωB97M-V": 1.96, "PBE0-D3(BJ)": 1.94, "r²SCAN-D4": 1.84, "B2GP-PLYP-D3(BJ)": 1.92, "CCSD(T)": 1.88}, {"member": "e⁻ + CFClBr → CClBr⁻ + F (X = F)", "ωB97M-V": 2.48, "PBE0-D3(BJ)": 2.49, "r²SCAN-D4": 2.46, "B2GP-PLYP-D3(BJ)": 2.41, "CCSD(T)": 2.35}, {"member": "e⁻ + CClBrI → CClBr⁻ + I (X = I)", "ωB97M-V": -0.14, "PBE0-D3(BJ)": 0.05, "r²SCAN-D4": -0.11, "B2GP-PLYP-D3(BJ)": -0.04, "CCSD(T)": -0.16}], "agreement": {"margin": 0.05, "all methods": {"on_each_member's_sign": {"agree": 2, "disagree": 0, "too_close_to_tell": 1}, "on_each_pair's_order": {"agree": 3, "disagree": 0}}, "PBE0-D3(BJ) against ωB97M-V": {"on_each_member's_sign": {"agree": 2, "disagree": 0, "too_close_to_tell": 1}, "on_each_pair's_order": {"agree": 3, "disagree": 0}, "mean_difference": 0.06, "mean_absolute_difference_as_percent_of_the_mean_size": 4.8, "mean_absolute_difference_in_changes_between_members_as_percent_of_their_mean_size": 8.0}, "r²SCAN-D4 against ωB97M-V": {"on_each_member's_sign": {"agree": 3, "disagree": 0}, "on_each_pair's_order": {"agree": 3, "disagree": 0}, "mean_difference": -0.0367, "mean_absolute_difference_as_percent_of_the_mean_size": 3.7, "mean_absolute_difference_in_changes_between_members_as_percent_of_their_mean_size": 5.7}, "B2GP-PLYP-D3(BJ) against ωB97M-V": {"on_each_member's_sign": {"agree": 2, "disagree": 0, "too_close_to_tell": 1}, "on_each_pair's_order": {"agree": 3, "disagree": 0}, "mean_difference": -0.00333, "mean_absolute_difference_as_percent_of_the_mean_size": 4.6, "mean_absolute_difference_in_changes_between_members_as_percent_of_their_mean_size": 6.5}, "CCSD(T) against ωB97M-V": {"on_each_member's_sign": {"agree": 3, "disagree": 0}, "on_each_pair's_order": {"agree": 3, "disagree": 0}, "mean_difference": -0.0767, "mean_absolute_difference_as_percent_of_the_mean_size": 5.0, "mean_absolute_difference_in_changes_between_members_as_percent_of_their_mean_size": 4.2}}}]}